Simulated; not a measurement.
{"formula": "BaLa3Au4", "space_group": "Pm", "property": "Bader charges", "method": {"name": "r²SCAN, with Bader's analysis of the density", "program": "our DFT code", "known_error": "In our tests on over 100 crystals, our DFT code's and VASP's mean charges of an element differed by 0.01 e in the median, and by about 0.3 e at most, in perchlorates, where our DFT code's match a calculation with all the electrons."}, "notes": ["Sites are numbered by element in the order of the structure's list, and are given only where an element's atoms differ by 0.05 e or more.", "A Bader charge is not an oxidation state: in a salt it's usually smaller, and in an alloy it also counts how the atoms share the space.", "Our own script averages the atoms' charges, and gives any maximum of the density on a bond between two like atoms of a non-metal or metalloid to those atoms.", "Electrons between the atoms, as in an electride, count as an atom's unless the density has a maximum there.", "The values leave out spin–orbit coupling."], "structure": {"cell": {"a": 6.022, "b": 4.936, "c": 7.757, "beta": 93.14}, "sites": [["Ba", "1a", 0, 0, 0], ["La", "1a", 0.2012, 0, 0.4943], ["La", "1b", 0.495, 0.5, 0.1253], ["La", "1b", 0.7025, 0.5, 0.6163], ["Au", "1a", 0.4971, 0, 0.8409], ["Au", "1a", 0.68, 0, 0.3574], ["Au", "1b", 0, 0.5, 0.2896], ["Au", "1b", 0.2116, 0.5, 0.7503]], "relaxed_in": "r²SCAN", "starting_structure": "a calculated one from the Open Quantum Materials Database"}, "values": {"mean_charges_e": {"Ba": 1.17, "La": 1.47, "Au": -1.4}, "charges_of_unlike_sites_e": {"Au1": -1.32, "Au2": -1.5, "Au3": -1.42, "Au4": -1.34}, "mean_basin_volumes_Å3": {"Ba": 27.1, "La": 24.5, "Au": 32.4}}, "ground_state": {"method": "r²SCAN", "program": "our DFT code", "energy_above_hull_meV_per_atom": 36, "magnetic_order": "none"}, "run_times": {"this_property": ["Our DFT code, r²SCAN single point with Bader charges (8 atoms, 392 k-points): 25 s on 16 vCPUs (AMD EPYC)."]}}